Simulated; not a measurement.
{"formula": "Ca2Au3Sn2", "space_group": "R-3m", "property": "optical response and colour of a metal", "method": {"name": "r²SCAN", "program": "dft", "known_error": "In our tests on 21 metals, its reflectance near 633 nm missed the measured one by 4 percentage points in the median, but by 19 to 28 in copper, TiN and AuAl₂, and in an earlier test by 38 in VN."}, "notes": ["The spectrum is that of independent particles, without local fields or spin–orbit coupling. The free electrons' damping isn't calculated, but taken as 0.1 eV. The transitions between bands are smeared by 0.1 eV, and their lifetimes, which would smooth peaks and dips, are left out.", "A reflectance is a flat surface's at normal incidence, and the colour is that of its mirror reflection in daylight. They and ε are means over polarisations. The film is free-standing and has that mean ε, and the sunlight is AM1.5G. The sphere is far smaller than the wavelength, and a value for a range is a mean over photon energy. The dip is the lowest clear local minimum from 390 to 750 nm, and its place is only rough.", "r²SCAN puts the filled d bands of Au too high, so any transitions from them begin too low, in a true metal by some tenths of an eV.", "The lowest plasmon is taken as the first energy at which ε₁ rises through zero with an ε₂ under 2, or under 5 if that zero is sharp. The strongest peak of energy loss can lie far higher. Over 8 eV ε₁ often grazes zero, so the plasmon can be many eV wide, and another zero could have counted. Its energy hasn't been tested against measurement."], "values": {"unscreened_plasma_energy_of_free_electrons_eV": 3.72, "least_unscreened_plasma_energy_over_polarisations_eV": 3.03, "polarisation_of_plasmon_and_onset": "across c", "lowest_plasmon_eV": 11.67, "interband_onset_eV": null, "reflectance_percent": {"450 nm": 61, "550 nm": 60, "633 nm": 57, "650 nm": 57}, "permittivity_at_633_nm": {"ε1": -2.6, "ε2": 22}, "dip_in_reflectance": {"wavelength_nm": 660, "reflectance_percent": 57}, "interband_ε2": {"0.5 eV": 53, "0.75 eV": 43, "1 eV": 36, "1.25 eV": 27, "1.5 eV": 26, "2 eV": 22, "3 eV": 8.3, "5 eV": 6.6}, "plasmonic_quality_−ε1/ε2_at_633_nm": 0.12, "colour_CIELAB": {"L*": 82, "a*": -1, "b*": -1, "C*": 1}, "sunlight_absorbed_by_an_opaque_piece_percent": 39, "daylight_through_a_10_nm_film_percent": 22, "width_of_hyperbolic_range_eV": 0.0, "absorption_of_a_small_sphere_in_water_um2_per_um3": {"400 to 700 nm": 19, "700 to 1350 nm": 5.2}, "mean_interband_ε2_from_800_to_2500_nm": 35}, "structure": {"cell": {"a": 4.804, "c": 48.054}, "sites": [["Ca", "3a", 0, 0, 0], ["Ca", "3b", 0, 0, 0.5], ["Ca", "6c", 0, 0, 0.0765], ["Au", "6c", 0, 0, 0.1405], ["Au", "6c", 0, 0, 0.2973], ["Au", "6c", 0, 0, 0.4348], ["Sn", "6c", 0, 0, 0.2069], ["Sn", "6c", 0, 0, 0.3747]], "relaxed_in": "r²SCAN", "starting_structure": "a calculated one, made by putting other elements into a structure from the Materials Project or the Crystallography Open Database and relaxing it with the learned potential PET-OMat"}, "ground_state": {"method": "r²SCAN", "program": "dft", "energy_above_hull_meV_per_atom": 8, "magnetic_order": "none"}, "notes_on_the_results": {"notes": ["The free electrons' plasma energy is 3.72 eV (4.0 across c and 3.0 along c). The plasmon is given for light polarised across c, where the crystal conducts best. With the transitions between bands, the lowest plasmon lies at 11.67 eV, where that polarisation's ε₁ rises through zero and ε₂, with the free electrons' part, is 0.84.", "For light polarised across c, the ε₂ of the transitions between bands is already over 1 at 0.3 eV, the lowest energy that is looked at, so no onset is given. A clear window, in which it stays under 1 just above the plasmon, is looked for only where the plasmon lies under 5 eV.", "At 633 nm, depending on the polarisation, it reflects 56% across c and 60% along c, a contrast of 4 points.", "Between 0.5 and 5 eV, a small sphere of it in water absorbs with its most prominent peak at 3.68 eV, where its cross-section for each volume is 57 μm² per μm³ and ε is −0.78 + 5.4i for the polarisation that absorbs most. By 5 eV that cross-section has risen further, to 73. The sphere's plasmon needs ε₁ near −3.5 and a small ε₂.", "From 3.85 eV to 4.96 eV, ε₁ is negative for one polarisation and positive for another, and that is the widest of several such stretches. But to count as hyperbolic it has to be larger in size than ε₂ in both, and no such range is 0.05 eV wide. Within that stretch it comes nearest at 4.48 eV, where ε is −1.4 + 6.6i across c and 0.82 + 5.9i along c."]}, "run_times": {"this_property": ["r²SCAN single point with independent-particle optics (14 atoms, 196 k-points, 216 bands, k·p interpolation between the k-points): 3.0 min on 4 vCPUs (AMD EPYC)."]}}